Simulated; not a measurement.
{"material": "amorphous SiO₂/largely crystalline HfO₂ with an oxide layer of 75% Ta and 25% Li", "family": "dipole layers between amorphous silica and largely crystalline hafnia", "design": {"dopant": "Li", "codopant": "Ta", "share": 75}, "added_cations_1e14_per_cm2": {"Li": 1.81, "Ta": 5.44}, "method": "Learned potentials made this structure. NEP89 quenched the two films, and PET-MAD relaxed them, and then, with every mass set to 25 u, melted the middle of the stack at 5000 K, held it at 3200 K for 4.5 ps, cooled it to 1400 K in 9 ps and then to 100 K, and relaxed it. r²SCAN at 500 eV (PAW, Γ point, dipole correction) then relaxed it for up to 12 steps, towards 0.12 eV/Å. Atoms tagged 0 stayed where the potentials put them, and those tagged 2 moved as one body. The undoped stacks' and crystalline oxides' values were calculated beforehand in the DFT code, with the same PAW files. A threshold shift is the vacuum step of a blank, which is the same stack with a layer of HfO₂, less this stack's.", "check_against_measurements": "This method missed its check: for six elements, differences between mean shifts were 0.32 V off, where 0.25 was allowed and predicting no change gives 0.44. That supports a large change's direction, and not its size. The other quantities are unchecked. No measured shift was compared for Li.", "limits": "There is no silicon channel, gate metal or fixed charge, and the layer was put at the interface by hand. The potentials have no explicit long-range electrostatics. PET-MAD's energies favour large dipoles more than r²SCAN's do, so it probably exaggerates differences between layers. The slab's free faces can set its gap. The melt's height is fixed by an assumed volume for each oxide, which the added thickness mostly repeats.", "note": "This is one small glass. Its step scatters from glass to glass by 0.6 to 1.2 V, depending on the layer, so only the mean of many is a prediction. A state's shares are as the DFT code divides it among the atoms, and another division would give other shares.", "zero_of_the_shifts": "The blank only adds HfO₂ to HfO₂, which should shift nothing, yet its vacuum step lies 0.26 ± 0.05 V from that of the stack with no layer, for an unknown cause. So the zero of these shifts is unsure by about that much, and those from the blank were mostly more negative than the measured ones.", "threshold_shift_of_all_cells_V": {"mean": -0.517, "standard_error": 0.08, "cells": 126, "mean_from_the_stack_with_no_layer": -0.257}, "r2SCAN": {"vacuum_step_hafnia_less_silica_eV": -1.959, "slab_gap_eV": 2.431, "highest_filled_state_shares": {"O": 0.94, "Si": 0.05, "Hf": 0.0, "Ta": 0.0, "Li": 0.02}, "lowest_empty_state_shares": {"O": 0.33, "Si": 0.0, "Hf": 0.13, "Ta": 0.54, "Li": 0.0}, "threshold_shift_V": 0.13, "largest_force_left_eV_per_angstrom": 0.476, "dopants": {"Li": {"effective_coordination_number": 2.83, "oxygen_bond_angstrom": 1.956, "share_of_its_oxygens_on_Si": 1.0, "share_of_its_oxygens_on_Hf": 0.17}, "Ta": {"effective_coordination_number": 5.03, "oxygen_bond_angstrom": 1.94, "share_of_its_oxygens_on_Si": 0.35, "share_of_its_oxygens_on_Hf": 0.58}}, "Si_O_Si_bridges": 40, "oxygens_on_one_Si": 16, "O_O_bonds": 0}, "structure_from_the_learned_potentials": {"cell_angstrom": [10.5, 10.5, 29.0], "elements": "O O Si O O Si O O O O Si Si O Si O O Si Si Si O Si O O O Si Si O O O O Si Si O O O O Si O O O O O Si O Si Si O Si O O O O Si O O O O O O O O Si O Si Si Si O O Si O O O O O Hf O O O O O O Hf Hf Hf Hf O Hf Hf O O O O O O O Hf O Hf O O O O O O Hf O Hf Hf O O Hf O Hf O O O O O Hf Hf Hf O O Hf O O O Hf O O O Hf Hf O O Hf O O O O Hf Hf O O Ta O Ta Ta O O Ta O O O O O O O O O O Li Ta O Ta O Li O", "tags": "100111001101111001110010100101000110100000010100001100010110011111110101211221212111122111112222212112211222112221221111111122221112212212112222111111111111111111111111", "positions_angstrom": [[8.22, 3.79, 9.463], [4.109, 6.675, 7.376], [1.584, 4.051, 7.899], [1.508, 5.754, 19.899], [2.617, 5.67, 11.829], [1.491, 5.729, 10.64], [2.352, 7.379, 5.622], [8.678, 5.124, 7.516], [0.717, 0.292, 14.587], [7.265, 1.952, 12.275], [1.629, 8.667, 6.343], [9.289, 9.816, 10.836], [1.465, 7.816, 14.386], [1.546, 8.734, 9.539], [3.068, 0.574, 12.991], [1.655, 8.47, 7.969], [7.398, 9.168, 8.432], [0.26, 7.746, 15.499], [8.358, 8.787, 13.682], [5.972, 3.708, 10.776], [3.836, 0.393, 6.201], [2.869, 3.189, 7.431], [3.936, 1.382, 10.515], [0.127, 3.354, 7.735], [10.004, 4.714, 12.665], [7.943, 5.652, 6.152], [7.91, 9.407, 5.332], [0.111, 9.308, 10.082], [6.96, 10.434, 7.512], [1.666, 7.231, 10.125], [5.672, 6.67, 7.795], [6.789, 10.482, 5.891], [5.194, 10.15, 5.651], [2.79, 9.697, 9.855], [0.31, 9.0, 16.468], [5.534, 3.272, 6.557], [10.164, 1.378, 15.11], [0.074, 8.82, 5.855], [6.182, 8.06, 8.491], [6.534, 6.389, 6.464], [7.602, 4.289, 5.28], [2.514, 9.981, 5.949], [3.943, 3.288, 6.201], [1.672, 1.463, 9.081], [9.007, 8.393, 6.058], [3.272, 1.827, 11.965], [3.984, 0.674, 7.806], [2.973, 6.073, 6.37], [8.116, 2.613, 7.182], [3.692, 1.853, 5.447], [9.478, 3.433, 11.808], [1.601, 4.554, 9.51], [9.042, 3.619, 8.03], [3.614, 4.779, 5.547], [7.008, 1.477, 5.246], [9.597, 0.627, 18.32], [8.846, 6.849, 5.505], [0.101, 5.646, 11.484], [0.228, 6.216, 16.199], [8.65, 8.45, 7.656], [5.913, 5.393, 8.764], [3.06, 0.74, 9.244], [8.877, 0.946, 16.001], [8.901, 1.999, 12.281], [6.05, 3.003, 12.226], [6.887, 4.671, 9.848], [9.436, 0.9, 11.222], [6.351, 4.168, 13.388], [7.038, 2.917, 6.016], [7.96, 9.59, 9.898], [1.665, 5.462, 7.121], [4.595, 2.581, 12.761], [0.571, 5.88, 23.747], [0.339, 2.541, 16.094], [2.799, 4.15, 19.596], [8.211, 7.621, 21.738], [5.491, 0.626, 21.933], [9.426, 1.945, 13.787], [8.256, 2.369, 23.693], [1.708, 9.465, 19.883], [0.566, 2.38, 23.752], [5.355, 9.164, 18.17], [2.834, 7.593, 19.65], [0.184, 2.347, 18.304], [4.829, 3.858, 15.025], [0.564, 9.382, 23.753], [6.963, 4.12, 23.32], [5.49, 5.771, 18.165], [4.09, 2.31, 20.11], [7.266, 5.906, 10.902], [6.956, 1.05, 17.812], [4.113, 9.368, 20.027], [8.211, 4.118, 21.735], [8.255, 9.366, 23.699], [5.49, 4.125, 21.93], [1.713, 7.631, 23.324], [0.241, 0.628, 21.936], [0.242, 9.377, 18.42], [2.961, 7.637, 21.737], [6.717, 4.004, 18.096], [6.838, 2.326, 20.012], [8.211, 0.617, 21.74], [5.49, 7.629, 21.932], [6.844, 9.453, 19.562], [5.489, 2.395, 18.531], [0.238, 7.63, 21.937], [4.375, 2.376, 22.219], [6.962, 7.621, 23.323], [0.422, 4.522, 13.969], [4.123, 7.545, 18.083], [1.711, 0.63, 23.327], [8.26, 5.865, 23.693], [9.626, 2.375, 22.222], [9.403, 2.425, 20.027], [5.814, 2.374, 23.747], [3.007, 9.382, 23.698], [6.875, 5.835, 19.801], [1.558, 0.612, 18.088], [8.039, 4.118, 19.622], [7.936, 7.612, 19.581], [1.549, 4.277, 15.646], [8.646, 5.444, 13.306], [5.999, 9.68, 16.347], [8.058, 0.636, 19.621], [2.962, 4.128, 21.734], [3.012, 5.88, 23.688], [3.009, 2.384, 23.696], [9.628, 5.874, 22.221], [4.276, 0.623, 18.262], [1.666, 2.409, 19.697], [1.497, 4.413, 17.761], [9.624, 9.377, 22.225], [6.96, 0.62, 23.325], [7.165, 7.719, 13.337], [5.818, 5.874, 23.744], [4.379, 5.877, 22.216], [9.411, 5.866, 20.074], [0.24, 4.125, 21.936], [4.102, 5.857, 20.024], [9.351, 9.329, 20.071], [1.716, 4.128, 23.322], [4.374, 9.378, 22.223], [5.813, 9.374, 23.751], [2.961, 0.634, 21.741], [0.159, 5.944, 18.483], [1.357, 7.527, 18.293], [2.368, 9.799, 14.175], [7.003, 0.64, 15.835], [4.196, 4.004, 18.181], [3.109, 3.11, 15.558], [3.166, 6.668, 13.299], [9.312, 7.879, 14.678], [3.316, 9.863, 15.624], [5.949, 2.186, 15.53], [9.406, 7.481, 18.206], [3.367, 8.469, 13.017], [4.99, 6.272, 12.994], [2.003, 2.734, 11.917], [9.113, 9.058, 12.271], [7.63, 10.094, 14.263], [5.486, 5.264, 16.149], [9.089, 5.837, 15.135], [2.824, 0.605, 19.546], [9.561, 4.224, 18.178], [6.867, 6.009, 12.715], [3.036, 5.513, 14.799], [1.012, 2.456, 10.436], [6.623, 7.506, 17.98]]}, "structure_after_r2SCAN": {"cell_angstrom": [10.5, 10.5, 29.0], "elements": "O O Si O O Si O O O O Si Si O Si O O Si Si Si O Si O O O Si Si O O O O Si Si O O O O Si O O O O O Si O Si Si O Si O O O O Si O O O O O O O O Si O Si Si Si O O Si O O O O O Hf O O O O O O Hf Hf Hf Hf O Hf Hf O O O O O O O Hf O Hf O O O O O O Hf O Hf Hf O O Hf O Hf O O O O O Hf Hf Hf O O Hf O O O Hf O O O Hf Hf O O Hf O O O O Hf Hf O O Ta O Ta Ta O O Ta O O O O O O O O O O Li Ta O Ta O Li O", "tags": "100111001101111001110010100101000110100000010100001100010110011111110101211221212111122111112222212112211222112221221111111122221112212212112222111111111111111111111111", "positions_angstrom": [[8.241, 3.768, 9.466], [4.109, 6.675, 7.376], [1.584, 4.051, 7.899], [2.386, 5.356, 19.45], [2.763, 5.521, 11.77], [1.638, 5.68, 10.608], [2.352, 7.379, 5.622], [8.678, 5.124, 7.516], [0.923, -0.065, 14.087], [7.558, 1.889, 12.065], [1.629, 8.667, 6.343], [9.354, 9.52, 10.781], [1.787, 7.392, 14.002], [1.636, 8.674, 9.528], [3.288, 0.18, 12.686], [1.655, 8.47, 7.969], [7.398, 9.168, 8.432], [0.666, 7.354, 15.2], [8.644, 8.357, 13.506], [6.094, 3.764, 10.884], [3.836, 0.393, 6.201], [2.869, 3.189, 7.431], [4.074, 1.336, 10.403], [0.127, 3.354, 7.735], [10.256, 4.421, 12.493], [7.943, 5.652, 6.152], [7.91, 9.407, 5.332], [0.156, 9.142, 9.963], [6.96, 10.434, 7.512], [1.849, 7.184, 10.132], [5.672, 6.67, 7.795], [6.789, 10.482, 5.891], [5.194, 10.15, 5.651], [2.852, 9.663, 9.842], [1.018, 8.645, 16.069], [5.534, 3.272, 6.557], [10.486, 0.984, 14.836], [0.074, 8.82, 5.855], [6.182, 8.06, 8.491], [6.534, 6.389, 6.464], [7.602, 4.289, 5.28], [2.514, 9.981, 5.949], [3.943, 3.288, 6.201], [1.708, 1.449, 9.16], [9.007, 8.393, 6.058], [3.539, 1.606, 11.932], [3.984, 0.674, 7.806], [2.973, 6.073, 6.37], [8.116, 2.613, 7.182], [3.692, 1.853, 5.447], [9.966, 3.067, 11.612], [1.713, 4.5, 9.498], [9.042, 3.619, 8.03], [3.614, 4.779, 5.547], [7.008, 1.477, 5.246], [10.347, 0.254, 17.915], [8.846, 6.849, 5.505], [0.236, 5.516, 11.409], [0.741, 5.847, 15.932], [8.65, 8.45, 7.656], [5.913, 5.393, 8.764], [3.093, 0.712, 9.23], [9.321, 0.322, 15.745], [9.164, 1.774, 12.207], [6.256, 2.814, 12.193], [6.939, 4.699, 9.84], [9.623, 0.486, 11.4], [6.53, 3.861, 13.459], [7.038, 2.917, 6.016], [7.982, 9.544, 9.896], [1.665, 5.462, 7.121], [4.933, 2.126, 12.699], [1.454, 5.494, 23.348], [0.782, 2.071, 15.806], [3.651, 3.755, 19.121], [9.094, 7.235, 21.339], [6.374, 0.24, 21.534], [9.542, 1.809, 13.779], [9.138, 1.983, 23.294], [2.555, 9.06, 19.484], [1.448, 1.994, 23.353], [6.222, 8.88, 17.928], [3.634, 7.212, 19.243], [0.973, 1.964, 17.972], [5.26, 3.566, 15.2], [1.447, 8.996, 23.355], [7.846, 3.734, 22.921], [6.324, 5.54, 17.813], [4.981, 2.017, 19.667], [7.474, 5.89, 10.863], [7.545, 0.339, 17.558], [4.962, 9.019, 19.675], [9.094, 3.732, 21.336], [9.138, 8.98, 23.3], [6.373, 3.739, 21.531], [2.596, 7.245, 22.926], [1.124, 0.242, 21.537], [1.052, 9.009, 18.035], [3.844, 7.251, 21.339], [7.444, 3.68, 17.74], [7.718, 1.935, 19.525], [9.094, 0.231, 21.341], [6.373, 7.242, 21.533], [7.69, 9.037, 19.382], [6.312, 1.989, 18.047], [1.121, 7.244, 21.539], [5.258, 1.99, 21.82], [7.844, 7.235, 22.924], [0.674, 4.258, 13.803], [4.96, 7.252, 17.761], [2.594, 0.244, 22.929], [9.143, 5.479, 23.294], [10.509, 1.989, 21.823], [10.265, 2.055, 19.659], [6.697, 1.988, 23.348], [3.89, 8.996, 23.299], [7.75, 5.491, 19.436], [2.288, 0.257, 17.767], [8.828, 3.741, 19.233], [8.79, 7.255, 19.243], [2.019, 3.799, 15.26], [8.858, 4.952, 13.168], [6.461, 9.232, 15.936], [8.871, 0.227, 19.26], [3.845, 3.742, 21.335], [3.895, 5.494, 23.289], [3.892, 1.997, 23.297], [10.511, 5.488, 21.822], [4.976, 0.249, 17.879], [2.526, 2.042, 19.344], [2.192, 3.951, 17.377], [10.507, 8.991, 21.826], [7.843, 0.234, 22.926], [7.398, 7.3, 13.509], [6.701, 5.488, 23.345], [5.262, 5.491, 21.817], [10.292, 5.494, 19.693], [1.123, 3.739, 21.537], [4.967, 5.4, 19.561], [10.231, 8.96, 19.696], [2.599, 3.742, 22.924], [5.257, 8.992, 21.824], [6.696, 8.987, 23.352], [3.844, 0.248, 21.342], [0.943, 5.569, 18.092], [2.159, 7.155, 17.883], [2.697, 9.501, 13.988], [7.451, 0.199, 15.493], [4.92, 3.535, 17.502], [3.518, 2.631, 15.178], [3.488, 6.383, 13.248], [9.691, 7.599, 14.513], [3.595, 9.897, 15.406], [6.423, 1.852, 15.677], [10.217, 7.15, 17.857], [3.958, 8.159, 13.166], [5.235, 5.904, 12.707], [2.328, 2.585, 12.106], [9.223, 8.457, 12.006], [7.991, 9.797, 13.862], [6.134, 5.172, 15.87], [9.638, 5.017, 14.984], [3.617, 0.244, 19.18], [10.276, 3.87, 17.782], [7.087, 5.686, 12.685], [3.518, 5.156, 14.729], [1.288, 2.5, 10.574], [7.468, 7.228, 17.645]]}, "run_times": ["melt and quench of 2 cells with the learned potential PET-MAD, 64 runs (168 atoms): 2,199 to 11,601 s each on 4 vCPUs (AMD EPYC, Intel Xeon).", "r²SCAN relaxation, 127 runs (168 atoms): 124 to 690 s each on 16 vCPUs (AMD EPYC, Intel Xeon).", "HSE06 single point, 4 runs (168 atoms): 436 to 1,161 s each on 16 vCPUs (AMD EPYC, Intel Xeon)."]}